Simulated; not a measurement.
{"formula": "AuRhF6", "space_group": "C2/m", "property": "spin–orbit splittings at the band edges", "method": {"name": "r²SCAN with spin–orbit coupling", "program": "dft", "known_error": "In our tests on 11 semiconductors with no atom heavier than tellurium, r²SCAN's split-off energies were typically 5% under the measured ones (in Carrier and Wei, arXiv:cond-mat/0403409), while its gaps are usually too narrow, and its spin splittings have had only one test against measurement (Sakano et al., arXiv:1205.3005)."}, "notes": ["The bands, and so the gap, were made self-consistent with spin–orbit coupling, with no atom moved.", "The crystal has an inversion, which with time reversal keeps every level twofold, so no band's spins are split.", "Coordinates of k are in the reciprocal axes of the conventional cell."], "caution": "The crystal's structure or ground state is in some doubt; see the notes after the results.", "values": {"r²SCAN_gap_without_the_coupling_eV": 0.18, "r²SCAN_gap_with_the_coupling_eV": 0.18, "valence_top_at": "near k = (0.53, 0.01, −0.41)", "conduction_bottom_at": "near k = (0.18, 0.01, 0.35)", "valence_spin_splitting_meV": 0, "valence_spin_splitting_coefficient_α_eV_Å": 0, "conduction_spin_splitting_meV": 0, "conduction_spin_splitting_coefficient_α_eV_Å": 0}, "structure": {"cell": {"a": 5.124, "b": 7.835, "c": 5.096, "beta": 95.86}, "sites": [["Au", "2a", 0, 0, 0], ["Rh", "2d", 0, 0.5, 0.5], ["F", "4i", 0.178, 0, 0.6744], ["F", "8j", 0.1743, 0.3416, 0.7465]], "relaxed_in": "r²SCAN+rVV10", "starting_structure": "a calculated one from the Alexandria database"}, "ground_state": {"method": "r²SCAN+rVV10", "program": "dft", "energy_above_hull_meV_per_atom": 102, "magnetic_order": "none"}, "notes_on_the_results": {"notes": ["Without the coupling, neither edge is a threefold level that lies clear of the other bands, so no split-off energy is given.", "The remaining notes are on the crystal's structure and ground state.", "In r²SCAN+rVV10, a gap as narrow as this crystal's is often half the real one, or less."]}, "run_times": {"this_property": ["r²SCAN single point, 2 runs (8 atoms): 6 s (90 k-points) and 12 s (384 k-points) on 4 vCPUs (AMD EPYC).", "r²SCAN single point with band energies (8 atoms, 216 k-points, bands at 321 k-points): 10 s on 16 vCPUs (AMD EPYC).", "r²SCAN single point with band energies (8 atoms, 216 k-points, bands at 28 k-points): 11 s on 4 vCPUs (AMD EPYC).", "r²SCAN+SOC single point with band energies (8 atoms, 144 k-points, with a search for the band edges over many further k-points): 10 s on 16 vCPUs (AMD EPYC).", "Together these used 7.3 vCPU-minutes."]}}